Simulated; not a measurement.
{"formula": "SrPbSiS4", "space_group": "P2_1/m", "property": "spin–orbit splittings at the band edges", "method": {"name": "r²SCAN with spin–orbit coupling", "program": "dft", "known_error": "In our tests on 11 semiconductors with no atom heavier than tellurium, r²SCAN's split-off energies were typically 5% under the measured ones (in Carrier and Wei, arXiv:cond-mat/0403409), while its gaps are usually too narrow, and its spin splittings have had only one test against measurement (Sakano et al., arXiv:1205.3005)."}, "notes": ["The bands, and so the gap, were made self-consistent with spin–orbit coupling, with no atom moved.", "The crystal has an inversion, which with time reversal keeps every level twofold, so no band's spins are split.", "Coordinates of k are in the reciprocal axes of the conventional cell.", "The remaining notes are on the crystal's structure and ground state.", "The gap in r²SCAN+rVV10 is typically 20 to 30% too narrow, by our tests.", "With spin–orbit coupling a gap in r²SCAN+rVV10 is usually too narrow, so it needn't be nearer the real one than the gap without."], "values": {"r²SCAN_gap_without_the_coupling_eV": 2.91, "r²SCAN_gap_with_the_coupling_eV": 2.53, "valence_top_at": "near k = (0.16, 0.3, −0.53)", "conduction_bottom_at": "near k = (0.5, 0.33, 0)", "valence_spin_splitting_meV": 0, "valence_spin_splitting_coefficient_α_eV_Å": 0, "conduction_spin_splitting_meV": 0, "conduction_spin_splitting_coefficient_α_eV_Å": 0}, "structure": {"cell": {"a": 6.56, "b": 6.599, "c": 8.217, "beta": 108.64}, "sites": [["Sr", "2e", 0.2201, 0.25, 0.4287], ["Pb", "2e", 0.2752, 0.25, 0.9567], ["Si", "2e", 0.716, 0.25, 0.7953], ["S", "2e", 0.8937, 0.25, 0.0621], ["S", "2e", 0.9172, 0.25, 0.6365], ["S", "4f", 0.4932, 0.4984, 0.266]], "relaxed_in": "r²SCAN+rVV10", "starting_structure": "a calculated one, made by putting other elements into a structure from the Materials Project or the Crystallography Open Database and relaxing it with the learned potential PET-OMat"}, "ground_state": {"method": "r²SCAN+rVV10", "program": "dft", "energy_above_hull_meV_per_atom": 4, "magnetic_order": "none"}, "notes_on_the_results": {"notes": ["Without the coupling, neither edge is a threefold level that lies clear of the other bands, so no split-off energy is given."]}, "run_times": {"this_property": ["r²SCAN single point, 2 runs (14 atoms): 12 s (30 k-points) and 21 s (120 k-points) on 4 vCPUs (Intel Xeon).", "r²SCAN single point with band energies, 3 runs (14 atoms, 30 k-points): from 8 s (bands at 45 k-points) to 12 s (bands at 41 k-points) on 16 vCPUs (Intel Xeon), summing to 31 s.", "r²SCAN+SOC single point with band energies (14 atoms, 30 k-points, with a search for the band edges over many further k-points): 12 s on 16 vCPUs (Intel Xeon).", "Together these used 14 vCPU-minutes."]}}